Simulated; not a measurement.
{"formula": "Fe3Am(BO3)4", "space_group": "C2", "property": "orbital make-up of the electronic states", "method": {"name": "r²SCAN+U (U = 2.5 eV on Fe), with Löwdin's projections of the states", "program": "our DFT code", "known_error": "In our tests on eleven compounds of Cr to Ni, VASP's U, which acts on other orbitals than our DFT code's, gave the d states 1 to 9 points more of the valence edge, in one made the lowest empty state another band's, and moved the d states' centre up by up to 0.4 eV and the anion's p down by up to 0.6 in the five where those were compared, while another choice of orbitals often changes a share by 10 to 60% of itself."}, "notes": ["Our DFT code projects the states on free atoms' orbitals, made orthogonal by Löwdin's method, and our own script averages over energy, so counts and shares are approximate.", "A shell's centre is the mean energy of the middle 80% of its filled states, over all its element's atoms, and its marks are the means around their 10% and 90% points. Its count includes its share of the bonds, so a formally empty shell has one too.", "What a shell has below the lowest energy that is counted, as in the 2s bands of N, O and F, is left out, so its count can be short.", "Energies are from the valence-band top, and states are counted down to −12 eV. A shell may have gaps between its marks, so its centre is a mean and needn't be a level. Weight in a distant band can pull a mark far out, and the centre too.", "The U lowers the filled states of the shell that it acts on and raises the empty ones, so these figures depend on its size.", "In reality the 5f states of Am are much changed by spin–orbit coupling and by correlation, which are left out, so their figures are only a rough guide.", "The shares of the highest filled and the lowest empty state are means over any states that are degenerate with them. Those within 0.3 eV can differ, since a flatter band nearby can outweigh that state.", "The rest of the states lies in shells that aren't named, such as most elements' outer s, or in no orbital, as between the atoms. Most metals' empty p shells aren't projected on, so their neighbours' counts and shares take in part of that weight.", "The d shell of Am is wide enough to take in part of the neighbours' states, so its weight in the filled states can be too high.", "The remaining notes are on the crystal's structure and ground state.", "Nearly all the compounds of Am from which the hull is built are copies of like elements' compounds, so a missing competing phase is likelier than usual.", "A partly filled 5f shell has several states in r²SCAN, and a calculation can end in one that is up to 0.1 eV per atom above the lowest, with another gap and another ranking of the magnetic orders. An order of the 5f electrons can distort a crystal far more here than it really does: in our tests it strained a cubic one by 3.5%. In our tests against measurement, r²SCAN bound trivalent americium too weakly, by about 0.8 eV for each Am atom, and tetravalent by 0.4. So it can make americium divalent where it really isn't.", "The ground state's moments on americium are the spins alone, without the orbital moments that spin–orbit coupling brings. In trivalent americium, the usual kind, the orbital moment cancels the spin, so americium may really have no moment.", "r²SCAN puts the filled 5f levels of americium too high and the empty ones too low, so the real gap may be much wider than r²SCAN's, as it was by 1.5 to 2 eV in our tests of three dioxides.", "With spin–orbit coupling a gap in r²SCAN+U is usually too narrow, so it needn't be nearer the real one than the gap without.", "r²SCAN+U can choose the wrong magnetic order, or give one to a crystal that really has none."], "caution": "The crystal's structure or ground state is in some doubt; see the notes after the results.", "structure": {"cell": {"a": 7.668, "b": 9.44, "c": 6.141, "beta": 113.95}, "sites": [["Fe", "2a", 0, 0, 0], ["Fe", "4c", 0.2202, 0.3306, 0.5357], ["Am", "2a", 0, 0.5831, 0], ["B", "2b", 0, 0.0503, 0.5], ["B", "2b", 0, 0.6059, 0.5], ["B", "4c", 0.2214, 0.2793, 0.0531], ["O", "2b", 0, 0.1963, 0.5], ["O", "2b", 0, 0.4605, 0.5], ["O", "4c", 0.0707, 0.9783, 0.3574], ["O", "4c", 0.0989, 0.6737, 0.3901], ["O", "4c", 0.1705, 0.3644, 0.1975], ["O", "4c", 0.1939, 0.8355, 0.0883], ["O", "4c", 0.2076, 0.1338, 0.0468]], "relaxed_in": "r²SCAN+U (U = 2.5 eV on Fe)", "starting_structure": "a guess, made by putting other elements into another crystal's structure, with its cell estimated from like compounds, by learned potentials and a fit to DFT's volumes"}, "values": {"filled_shells": {"Fe 3d": {"electrons_per_atom": 5.6, "centre_eV": -6.97, "lower_mark_eV": -8.7, "upper_mark_eV": -3.1}, "Am 6d": {"electrons_per_atom": 1.1, "centre_eV": -4.73, "lower_mark_eV": -7.6, "upper_mark_eV": -2.5}, "Am 5f": {"electrons_per_atom": 6.2, "centre_eV": -0.51, "lower_mark_eV": -2.1, "upper_mark_eV": -0.1}, "B 2p": {"electrons_per_atom": 1.0, "centre_eV": -5.93, "lower_mark_eV": -7.9, "upper_mark_eV": -3.7}, "O 2p": {"electrons_per_atom": 5.0, "centre_eV": -4.32, "lower_mark_eV": -7.8, "upper_mark_eV": -1.9}}, "shares_within_0.3_eV_of_the_valence_band_top_percent": {"Am 5f": 90, "O 2p": 7, "Fe 3d": 1, "the rest": 1}, "shares_within_0.3_eV_of_the_conduction_band_bottom_percent": {"Am 5f": 85, "O 2p": 8, "Fe 3d": 5, "Am 6d": 1, "the rest": 2}, "shares_of_the_highest_filled_state_percent": {"Am 5f": 87, "O 2p": 10, "Fe 3d": 1, "the rest": 1}, "shares_of_the_lowest_empty_state_percent": {"Am 5f": 85, "O 2p": 7, "Fe 3d": 6, "the rest": 2}}, "ground_state": {"method": "r²SCAN+U", "program": "our DFT code", "energy_above_hull_meV_per_atom": 15, "magnetic_order": "antiferromagnetic"}, "notes_on_the_results": {"notes": ["The remaining notes are on the crystal's structure and ground state.", "The crystal's relaxation began in space group R32 with 20 atoms in the primitive cell, and didn't keep that symmetry.", "The ground state's band edges weren't searched for again with spin–orbit coupling, so its gap with that may be too wide."]}, "run_times": {"this_property": ["Our DFT code, r²SCAN+U single point with density of states (40 atoms, 4×4×4 k-mesh, 8×8×8 k-mesh for the density of states, spin-polarised): 10 min on 16 vCPUs (Intel Xeon)."]}}